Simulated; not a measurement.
{"series": "Ions by the loss of tBu from MH2(tBu), in the gas", "what_changes": "the central atom, M", "about": "These values are gathered from the members' own records, and the series may have further members that aren't given here. A pair of members is compared in the methods that have both. The methods disagree on it if two put it in opposite orders, each by more than any stated margin, and it's otherwise too close to tell if one is within that margin. Signs are counted likewise. A percentage is null where the mean size is within the margin. Agreement between methods doesn't show that they're right.", "quantities": [{"quantity": "the threshold at 0 K of dissociative attachment, with the electron on what is lost, in eV", "methods_and_checks": ["A threshold is the least energy that an electron has to bring for the parts at rest, with no barrier or resonance calculated, and a negative one means that the step gives out energy. Single points in PySCF, in a triple-zeta basis with diffuse functions (quadruple zeta for CCSD(T)), on ωB97X-D3(BJ) structures, with a shared spin–orbit shift and, unless the value is vertical, zero-point energy. A member may never have been made. Each ion has the lowest form that any start reached. Other isomers weren't searched for, and may lie lower. Thresholds of attachment aren't checked against measurements."], "members": [{"member": "e⁻ + BH2(tBu) → BH2 + tBu⁻", "ωB97M-V": 4.25, "PBE0-D3(BJ)": 4.13, "r²SCAN-D4": 3.92, "B2GP-PLYP-D3(BJ)": 4.12, "CCSD(T)": 4.11}, {"member": "e⁻ + AlH2(tBu) → AlH2 + tBu⁻", "ωB97M-V": 3.11, "PBE0-D3(BJ)": 2.92, "r²SCAN-D4": 2.77, "B2GP-PLYP-D3(BJ)": 3.0, "CCSD(T)": 2.96}, {"member": "e⁻ + InH2(tBu) → InH2 + tBu⁻", "ωB97M-V": 2.35, "PBE0-D3(BJ)": 2.28, "r²SCAN-D4": 2.11, "B2GP-PLYP-D3(BJ)": 2.39, "CCSD(T)": 2.31}, {"member": "e⁻ + SiH2(tBu) → SiH2 + tBu⁻", "ωB97M-V": 2.36, "PBE0-D3(BJ)": 2.67, "r²SCAN-D4": 2.65, "B2GP-PLYP-D3(BJ)": 2.54, "CCSD(T)": 2.38}, {"member": "e⁻ + GeH2(tBu) → GeH2 + tBu⁻", "ωB97M-V": 1.87, "PBE0-D3(BJ)": 2.03, "r²SCAN-D4": 2.0, "B2GP-PLYP-D3(BJ)": 2.01, "CCSD(T)": 1.88}, {"member": "e⁻ + SnH2(tBu) → SnH2 + tBu⁻", "ωB97M-V": 1.46, "PBE0-D3(BJ)": 1.54, "r²SCAN-D4": 1.48, "B2GP-PLYP-D3(BJ)": 1.5, "CCSD(T)": 1.41}, {"member": "e⁻ + PH2(tBu) → PH2 + tBu⁻", "ωB97M-V": 2.92, "PBE0-D3(BJ)": 2.85, "r²SCAN-D4": 2.64, "B2GP-PLYP-D3(BJ)": 2.85, "CCSD(T)": 2.82}, {"member": "e⁻ + AsH2(tBu) → AsH2 + tBu⁻", "ωB97M-V": 2.52, "PBE0-D3(BJ)": 2.52, "r²SCAN-D4": 2.35, "B2GP-PLYP-D3(BJ)": 2.52, "CCSD(T)": 2.45}, {"member": "e⁻ + SbH2(tBu) → SbH2 + tBu⁻", "ωB97M-V": 2.18, "PBE0-D3(BJ)": 2.19, "r²SCAN-D4": 2.0, "B2GP-PLYP-D3(BJ)": 2.19, "CCSD(T)": 2.1}], "agreement": {"margin": 0.05, "all methods": {"on_each_member's_sign": {"agree": 9, "disagree": 0}, "on_each_pair's_order": {"agree": 32, "disagree": 1, "too_close_to_tell": 3}}, "PBE0-D3(BJ) against ωB97M-V": {"on_each_member's_sign": {"agree": 9, "disagree": 0}, "on_each_pair's_order": {"agree": 34, "disagree": 1, "too_close_to_tell": 1}, "mean_difference": 0.0122, "mean_absolute_difference_as_percent_of_the_mean_size": 4.4, "mean_absolute_difference_in_changes_between_members_as_percent_of_their_mean_size": 19.5}, "r²SCAN-D4 against ωB97M-V": {"on_each_member's_sign": {"agree": 9, "disagree": 0}, "on_each_pair's_order": {"agree": 32, "disagree": 1, "too_close_to_tell": 3}, "mean_difference": -0.122, "mean_absolute_difference_as_percent_of_the_mean_size": 8.6, "mean_absolute_difference_in_changes_between_members_as_percent_of_their_mean_size": 27.6}, "B2GP-PLYP-D3(BJ) against ωB97M-V": {"on_each_member's_sign": {"agree": 9, "disagree": 0}, "on_each_pair's_order": {"agree": 34, "disagree": 0, "too_close_to_tell": 2}, "mean_difference": 0.0111, "mean_absolute_difference_as_percent_of_the_mean_size": 3.1, "mean_absolute_difference_in_changes_between_members_as_percent_of_their_mean_size": 13.6}, "CCSD(T) against ωB97M-V": {"on_each_member's_sign": {"agree": 9, "disagree": 0}, "on_each_pair's_order": {"agree": 35, "disagree": 0, "too_close_to_tell": 1}, "mean_difference": -0.0667, "mean_absolute_difference_as_percent_of_the_mean_size": 2.9, "mean_absolute_difference_in_changes_between_members_as_percent_of_their_mean_size": 7.7}}}, {"quantity": "the threshold at 0 K of dissociative ionisation, in eV", "methods_and_checks": ["A threshold is the least energy that an electron has to bring for the parts at rest, with no barrier or resonance calculated, and a negative one means that the step gives out energy. Single points in PySCF, in a triple-zeta basis with diffuse functions (quadruple zeta for CCSD(T)), on ωB97X-D3(BJ) structures, with a shared spin–orbit shift and, unless the value is vertical, zero-point energy. A member may never have been made. Each ion has the lowest form that any start reached. Other isomers weren't searched for, and may lie lower. The check that follows covers only the members that are marked as within it. On 16 measured thresholds of dissociative ionisation (of halomethanes, three hydrides and three carbonyls), ωB97M-V is off by a mean of 0.25 eV (2.1%), which passes the limit of 3% that was set beforehand, as do its trends."], "members": [{"member": "e⁻ + BH2(tBu) → BH2⁺ + tBu + 2 e⁻", "ωB97M-V": 12.27, "PBE0-D3(BJ)": 12.31, "r²SCAN-D4": 12.23, "B2GP-PLYP-D3(BJ)": 12.18, "CCSD(T)": 12.31}, {"member": "e⁻ + AlH2(tBu) → AlH2⁺ + tBu + 2 e⁻", "ωB97M-V": 9.94, "PBE0-D3(BJ)": 9.9, "r²SCAN-D4": 9.83, "B2GP-PLYP-D3(BJ)": 9.92, "CCSD(T)": 10.05}, {"member": "e⁻ + InH2(tBu) → InH2⁺ + tBu + 2 e⁻", "ωB97M-V": 8.87, "PBE0-D3(BJ)": 8.74, "r²SCAN-D4": 8.68, "B2GP-PLYP-D3(BJ)": 8.89, "CCSD(T)": 8.98}, {"member": "e⁻ + SiH2(tBu) → SiH2⁺ + tBu + 2 e⁻", "ωB97M-V": 11.27, "PBE0-D3(BJ)": 11.36, "r²SCAN-D4": 11.29, "B2GP-PLYP-D3(BJ)": 11.3, "CCSD(T)": 11.47}, {"member": "e⁻ + GeH2(tBu) → GeH2⁺ (as loosely held pieces) + tBu + 2 e⁻", "note": "GeH2⁺ has 2 stretched or broken Ge–H bonds (2.19 Å) and 1 new H–H contact at a bonding distance (0.77 Å). Without the long bonds, its pieces are Ge (Hirshfeld charge +0.82) and H2 (Hirshfeld charge +0.18). So this value isn't comparable with an intact ion's.", "ωB97M-V": 10.46, "PBE0-D3(BJ)": 10.59, "r²SCAN-D4": 10.67, "B2GP-PLYP-D3(BJ)": 10.61, "CCSD(T)": 10.75}, {"member": "e⁻ + SnH2(tBu) → SnH2⁺ (as loosely held pieces) + tBu + 2 e⁻", "note": "SnH2⁺ has 2 stretched or broken Sn–H bonds (2.47 Å) and 1 new H–H contact at a bonding distance (0.76 Å). Without the long bonds, its pieces are Sn (Hirshfeld charge +0.86) and H2 (Hirshfeld charge +0.14). So this value isn't comparable with an intact ion's.", "ωB97M-V": 9.04, "PBE0-D3(BJ)": 9.04, "r²SCAN-D4": 9.06, "B2GP-PLYP-D3(BJ)": 8.98, "CCSD(T)": 9.15}, {"member": "e⁻ + PH2(tBu) → PH2⁺ + tBu + 2 e⁻", "ωB97M-V": 12.47, "PBE0-D3(BJ)": 12.6, "r²SCAN-D4": 12.57, "B2GP-PLYP-D3(BJ)": 12.5, "CCSD(T)": 12.6}, {"member": "e⁻ + AsH2(tBu) → AsH2⁺ + tBu + 2 e⁻", "ωB97M-V": 11.69, "PBE0-D3(BJ)": 11.77, "r²SCAN-D4": 11.79, "B2GP-PLYP-D3(BJ)": 11.73, "CCSD(T)": 11.78}, {"member": "e⁻ + SbH2(tBu) → SbH2⁺ + tBu + 2 e⁻", "ωB97M-V": 10.67, "PBE0-D3(BJ)": 10.68, "r²SCAN-D4": 10.64, "B2GP-PLYP-D3(BJ)": 10.66, "CCSD(T)": 10.68}], "agreement": {"margin": 0.05, "all methods": {"on_each_member's_sign": {"agree": 9, "disagree": 0}, "on_each_pair's_order": {"agree": 35, "disagree": 1}}, "PBE0-D3(BJ) against ωB97M-V": {"on_each_member's_sign": {"agree": 9, "disagree": 0}, "on_each_pair's_order": {"agree": 36, "disagree": 0}, "mean_difference": 0.0344, "mean_absolute_difference_as_percent_of_the_mean_size": 0.7, "mean_absolute_difference_in_changes_between_members_as_percent_of_their_mean_size": 6.3}, "r²SCAN-D4 against ωB97M-V": {"on_each_member's_sign": {"agree": 9, "disagree": 0}, "on_each_pair's_order": {"agree": 35, "disagree": 0, "too_close_to_tell": 1}, "mean_difference": 0.00889, "mean_absolute_difference_as_percent_of_the_mean_size": 0.8, "mean_absolute_difference_in_changes_between_members_as_percent_of_their_mean_size": 9.0}, "B2GP-PLYP-D3(BJ) against ωB97M-V": {"on_each_member's_sign": {"agree": 9, "disagree": 0}, "on_each_pair's_order": {"agree": 35, "disagree": 0, "too_close_to_tell": 1}, "mean_difference": 0.01, "mean_absolute_difference_as_percent_of_the_mean_size": 0.5, "mean_absolute_difference_in_changes_between_members_as_percent_of_their_mean_size": 4.9}, "CCSD(T) against ωB97M-V": {"on_each_member's_sign": {"agree": 9, "disagree": 0}, "on_each_pair's_order": {"agree": 35, "disagree": 1}, "mean_difference": 0.121, "mean_absolute_difference_as_percent_of_the_mean_size": 1.1, "mean_absolute_difference_in_changes_between_members_as_percent_of_their_mean_size": 5.9}}}, {"quantity": "the threshold at 0 K of dissociative attachment, with the electron on what remains, in eV", "methods_and_checks": ["A threshold is the least energy that an electron has to bring for the parts at rest, with no barrier or resonance calculated, and a negative one means that the step gives out energy. Single points in PySCF, in a triple-zeta basis with diffuse functions (quadruple zeta for CCSD(T)), on ωB97X-D3(BJ) structures, with a shared spin–orbit shift and, unless the value is vertical, zero-point energy. A member may never have been made. Each ion has the lowest form that any start reached. Other isomers weren't searched for, and may lie lower. Thresholds of attachment aren't checked against measurements."], "members": [{"member": "e⁻ + BH2(tBu) → BH2⁻ + tBu", "note": "The singlet of BH2⁻ lies too close to its triplet to be sure of its spin.", "ωB97M-V": 3.85, "PBE0-D3(BJ)": 3.48, "r²SCAN-D4": 3.2, "B2GP-PLYP-D3(BJ)": 3.83, "CCSD(T)": 3.84}, {"member": "e⁻ + AlH2(tBu) → AlH2⁻ + tBu", "ωB97M-V": 1.86, "PBE0-D3(BJ)": 1.69, "r²SCAN-D4": 1.61, "B2GP-PLYP-D3(BJ)": 1.93, "CCSD(T)": 1.83}, {"member": "e⁻ + InH2(tBu) → InH2⁻ + tBu", "ωB97M-V": 0.85, "PBE0-D3(BJ)": 0.71, "r²SCAN-D4": 0.57, "B2GP-PLYP-D3(BJ)": 0.92, "CCSD(T)": 0.89}, {"member": "e⁻ + SiH2(tBu) → SiH2⁻ + tBu", "ωB97M-V": 1.25, "PBE0-D3(BJ)": 1.18, "r²SCAN-D4": 1.04, "B2GP-PLYP-D3(BJ)": 1.37, "CCSD(T)": 1.3}, {"member": "e⁻ + GeH2(tBu) → GeH2⁻ + tBu", "ωB97M-V": 0.72, "PBE0-D3(BJ)": 0.63, "r²SCAN-D4": 0.47, "B2GP-PLYP-D3(BJ)": 0.84, "CCSD(T)": 0.8}, {"member": "e⁻ + SnH2(tBu) → SnH2⁻ + tBu", "ωB97M-V": 0.18, "PBE0-D3(BJ)": 0.06, "r²SCAN-D4": -0.1, "B2GP-PLYP-D3(BJ)": 0.25, "CCSD(T)": 0.23}, {"member": "e⁻ + PH2(tBu) → PH2⁻ + tBu", "ωB97M-V": 1.56, "PBE0-D3(BJ)": 1.46, "r²SCAN-D4": 1.29, "B2GP-PLYP-D3(BJ)": 1.6, "CCSD(T)": 1.6}, {"member": "e⁻ + AsH2(tBu) → AsH2⁻ + tBu", "ωB97M-V": 1.19, "PBE0-D3(BJ)": 1.11, "r²SCAN-D4": 0.96, "B2GP-PLYP-D3(BJ)": 1.26, "CCSD(T)": 1.21}, {"member": "e⁻ + SbH2(tBu) → SbH2⁻ + tBu", "ωB97M-V": 0.72, "PBE0-D3(BJ)": 0.64, "r²SCAN-D4": 0.49, "B2GP-PLYP-D3(BJ)": 0.81, "CCSD(T)": 0.76}], "agreement": {"margin": 0.05, "all methods": {"on_each_member's_sign": {"agree": 8, "disagree": 1}, "on_each_pair's_order": {"agree": 35, "disagree": 0, "too_close_to_tell": 1}}, "PBE0-D3(BJ) against ωB97M-V": {"on_each_member's_sign": {"agree": 9, "disagree": 0}, "on_each_pair's_order": {"agree": 35, "disagree": 0, "too_close_to_tell": 1}, "mean_difference": -0.136, "mean_absolute_difference_as_percent_of_the_mean_size": 10.0, "mean_absolute_difference_in_changes_between_members_as_percent_of_their_mean_size": 8.0}, "r²SCAN-D4 against ωB97M-V": {"on_each_member's_sign": {"agree": 8, "disagree": 1}, "on_each_pair's_order": {"agree": 35, "disagree": 0, "too_close_to_tell": 1}, "mean_difference": -0.294, "mean_absolute_difference_as_percent_of_the_mean_size": 21.8, "mean_absolute_difference_in_changes_between_members_as_percent_of_their_mean_size": 10.1}, "B2GP-PLYP-D3(BJ) against ωB97M-V": {"on_each_member's_sign": {"agree": 9, "disagree": 0}, "on_each_pair's_order": {"agree": 35, "disagree": 0, "too_close_to_tell": 1}, "mean_difference": 0.07, "mean_absolute_difference_as_percent_of_the_mean_size": 5.5, "mean_absolute_difference_in_changes_between_members_as_percent_of_their_mean_size": 4.2}, "CCSD(T) against ωB97M-V": {"on_each_member's_sign": {"agree": 9, "disagree": 0}, "on_each_pair's_order": {"agree": 35, "disagree": 0, "too_close_to_tell": 1}, "mean_difference": 0.0311, "mean_absolute_difference_as_percent_of_the_mean_size": 3.0, "mean_absolute_difference_in_changes_between_members_as_percent_of_their_mean_size": 3.4}}}]}